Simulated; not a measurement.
{"material": "ZrO2 with La on 6.25% of the cation sites, Ti on 3.12% of the cation sites and compensating vacancies on 1.56% of the O sites, stress-free", "series": ["Fluorite oxides with 2 La on cation sites, 1 Ti on cation sites and 1 anion vacancy, in a cell of 32 formula units, stress-free: the host changes", "ZrO2 with 2 X on cation sites, 1 Ti on cation sites and 1 anion vacancy, in a cell of 32 formula units, stress-free: the element X changes", "ZrO2 with 2 La on cation sites, 1 X on cation sites and 1 anion vacancy, in a cell of 32 formula units, stress-free: the element X changes", "ZrO2 with 2n La on cation sites, n Ti on cation sites and n anion vacancies, in a cell of 32 formula units, stress-free: the number n changes"], "method": "Plane-wave PAW DFT in our DFT code, with static nuclei, in a neutral periodic cell of 32 formula units, Zr29La2TiO63. Structures were searched with the learned potential PET-MAD, which also proposed the steps, and relaxed on r²SCAN+rVV10's forces at the k-point (¼, ¼, ¼). Values in r²SCAN, PBEsol and LDA are each relaxed again in that functional, on its own lattice, and HSE06's are single points on the r²SCAN+rVV10 structures. Energies, gaps and charges are taken on four k-points that include Γ, after a search for lower electronic states, which also tries spin in the main method, and in the others if the gap is narrow. A gap is between the last filled and the first empty level there, a defect's included. The smooth cutoff is centred at 570 eV, or 510 eV in HSE06. The cell's edges are free and its angles held, but for the monoclinic phase's own. The polar phase's long axis is a, its polar and spacer layers alternate along b, and its polar axis is c. Space groups are those of the pure oxides. Each phase was tested for a plateau by relaxing its atoms further, towards 0.001 eV/Å, and then its cell if they moved, and any fall of over 0.5 meV per formula unit was kept. The cations are in one fixed quasi-random arrangement. Coordinations are Hoppe's effective ones, with their weighted bond lengths. PET-MAD tried each compensating vacancy or guest anion on each site in turn, separately in each stress-free phase. The search for the tetragonal phase leans against forms in which Hf and Zr lose their eighth bond, and of two searches for a sevenfold phase, one that keeps it whole is preferred to one that half collapses. Two cells' levels are lined up by the mean electrostatic potential at their O atoms. There is no vibrational, surface or interface energy.", "known_errors": ["The checks against measurements give mean differences, for r²SCAN+rVV10 unless another method is named. Our marks were set beforehand. A value's is in brackets, and changes between compositions or stresses have to be within 50% of their size, with 80% going the right way.", "The polar phase's lattice constants, against measured ones of HfO2 with Ce, Y or Zr and of ZrO2: 0.6% off on 16 values (mark 1%). This met our marks.", "The HSE06 gap, against a film of Hf0.5Zr0.5O2: 6% too high on 1 value (mark 10%). This met our marks.", "The tetragonal phase's energy over the monoclinic's at 0 K, against the heats of that change in hot HfO2 and ZrO2: 28% too high on 2 values (mark 30%); the change is 98% off. This missed our marks.", "Whether the dopants with which one lab found a high remanent polarisation (Y, La, Sr, Ba, Nd, Sm and Er) favour polar over monoclinic HfO2, at 6.25%, more than those with a low one (Al, Ga, In, Mg, Co and Ni): 42 of 42 pairs go the right way. This met our marks. The order within either group wasn't tested.", "Which way HfO2's phases move with more Y, Sr, Ba, Mg or Ce, against experiment: 5 of 6 go the right way. This met our marks. The wrong one is Mg's.", "Other dopants weren't checked, nor the effects of vacancies or strain.", "VASP's r²SCAN+rVV10 differs by 6% on 23 energies (of 36 meV per formula unit on average).", "In undoped crystals, on 33 energies (of 47 meV per formula unit on average), the differences from the RPA are 6% for r²SCAN+rVV10, 33% for r²SCAN, 13% for PBEsol, 35% for LDA and 50% for HSE06.", "A doped cell's stress-free phases are searched twice, the second time harder. So a lower form may remain.", "Another quasi-random arrangement of the dopants changed 84 energies between phases by 24% on average, and 28 meV per formula unit at most."], "energy_over_the_polar_phase_meV_per_formula_unit": {"monoclinic (P2₁/c)": {"r²SCAN+rVV10": -13.7, "r²SCAN": -30.0, "PBEsol": -32.4, "LDA": -17.3, "HSE06": -44.2, "methods_agree_on_the_sign": "yes"}, "antipolar orthorhombic (Pbca)": {"r²SCAN+rVV10": -9.4, "r²SCAN": -5.2, "PBEsol": -6.9, "LDA": -8.9, "HSE06": -2.5, "methods_agree_on_the_sign": "yes"}, "tetragonal (P4₂/nmc)": {"r²SCAN+rVV10": -12.2, "r²SCAN": -8.9, "PBEsol": -12.9, "LDA": -25.8, "HSE06": -11.1, "methods_agree_on_the_sign": "yes"}}, "lowest_of_these": {"r²SCAN+rVV10": "monoclinic or tetragonal (within 2 meV)", "r²SCAN": "monoclinic", "PBEsol": "monoclinic", "LDA": "tetragonal", "HSE06": "monoclinic"}, "r²SCAN+rVV10_over_the_polar_phase_in_two_other_quasi_random_arrangements_searched_once_meV_per_formula_unit": [{"monoclinic": -21.8, "antipolar": -12.0, "tetragonal": -20.0}, {"monoclinic": -24.1, "antipolar": -7.6, "tetragonal": -15.0}], "changes": {"from": "ZrO2, stress-free", "the monoclinic (P2₁/c) phase's energy over the polar phase's, in meV per formula unit": {"r²SCAN+rVV10": 20.5, "r²SCAN": 20.4, "PBEsol": 20.3, "LDA": 22.2, "HSE06": 18.5, "methods_agree_on_the_sign": "yes"}, "the antipolar orthorhombic (Pbca) phase's energy over the polar phase's, in meV per formula unit": {"r²SCAN+rVV10": 4.4, "r²SCAN": 4.8, "PBEsol": 4.3, "LDA": 4.3, "HSE06": 4.9, "methods_agree_on_the_sign": "yes"}, "the tetragonal (P4₂/nmc) phase's energy over the polar phase's, in meV per formula unit": {"r²SCAN+rVV10": -39.0, "r²SCAN": -39.3, "PBEsol": -38.9, "LDA": -35.9, "HSE06": -42.8, "methods_agree_on_the_sign": "yes"}, "the polar phase's gap, in eV": {"r²SCAN+rVV10": -0.97, "r²SCAN": -0.97, "PBEsol": -0.82, "LDA": -0.84, "HSE06": -0.85, "methods_agree_on_the_sign": "yes"}, "the polar phase's last filled and first empty levels, in eV": {"HSE06": [0.04, -0.81]}}, "phases": {"polar orthorhombic (Pca2₁)": {"search": "PET-MAD relaxed 91 starts, of which 91 kept this phase, and r²SCAN+rVV10 refined 16.", "r²SCAN+rVV10": {"a_b_c_A": [5.291, 5.082, 5.119], "volume_per_cation_site_A3": 34.41, "by_element": {"La": {"coordination": 6.6, "bond_A": 2.391, "bader_charge_e": 2.14}, "Zr": {"coordination": 6.6, "bond_A": 2.143, "bader_charge_e": 2.68}, "Ti": {"coordination": 5.5, "bond_A": 2.004, "bader_charge_e": 2.34}, "O": {"coordination": 3.3, "bond_A": 2.142, "bader_charge_e": -1.34}}, "mean_anion_shifts_from_fluorite_A": {"tetragonal_along_a": 0.35, "polar_along_c": 0.27, "antipolar_along_c": 0.267}, "rms_shift_from_the_pure_phase_A": 0.14}, "r²SCAN": {"a_b_c_A": [5.312, 5.094, 5.135]}, "PBEsol": {"a_b_c_A": [5.274, 5.072, 5.107]}, "LDA": {"a_b_c_A": [5.226, 5.037, 5.067]}, "gap_eV": {"r²SCAN+rVV10": 3.43, "r²SCAN": 3.43, "PBEsol": 3.05, "LDA": 3.06, "HSE06": 4.67}, "lowest_sites_found": [{"what": "anion vacancy", "bonded_sites": ["La", "Zr", "Zr"], "nearest_dopant_A": 2.0}]}, "monoclinic (P2₁/c)": {"search": "PET-MAD relaxed 91 starts, of which 91 kept this phase, and r²SCAN+rVV10 refined 18.", "r²SCAN+rVV10": {"a_b_c_A": [5.3, 5.175, 5.249], "angles_deg": [90.0, 90.0, 98.6], "volume_per_cation_site_A3": 35.6, "by_element": {"La": {"coordination": 6.7, "bond_A": 2.375, "bader_charge_e": 2.15}, "Zr": {"coordination": 6.6, "bond_A": 2.142, "bader_charge_e": 2.68}, "Ti": {"coordination": 5.2, "bond_A": 1.964, "bader_charge_e": 2.31}, "O": {"coordination": 3.3, "bond_A": 2.141, "bader_charge_e": -1.34}}}, "r²SCAN": {"a_b_c_A": [5.345, 5.2, 5.246], "angles_deg": [90.0, 90.0, 98.9]}, "PBEsol": {"a_b_c_A": [5.308, 5.175, 5.229], "angles_deg": [90.0, 90.0, 99.1]}, "LDA": {"a_b_c_A": [5.248, 5.132, 5.198], "angles_deg": [90.0, 90.0, 98.9]}, "gap_eV": {"r²SCAN+rVV10": 3.18, "r²SCAN": 3.15, "PBEsol": 2.78, "LDA": 2.8, "HSE06": 4.41}, "last_filled_and_first_empty_levels'_shifts_from_the_polar_phase_eV": {"HSE06": [-0.02, -0.28]}, "lowest_sites_found": [{"what": "anion vacancy", "bonded_sites": ["Ti", "Zr", "Zr"], "nearest_dopant_A": 2.1}]}, "antipolar orthorhombic (Pbca)": {"search": "PET-MAD relaxed 91 starts, of which 91 kept this phase, and r²SCAN+rVV10 refined 18.", "r²SCAN+rVV10": {"a_b_c_A": [5.276, 5.054, 5.12], "volume_per_cation_site_A3": 34.13, "by_element": {"La": {"coordination": 6.6, "bond_A": 2.393, "bader_charge_e": 2.14}, "Zr": {"coordination": 6.7, "bond_A": 2.146, "bader_charge_e": 2.68}, "Ti": {"coordination": 6.3, "bond_A": 2.037, "bader_charge_e": 2.35}, "O": {"coordination": 3.3, "bond_A": 2.145, "bader_charge_e": -1.34}}}, "r²SCAN": {"a_b_c_A": [5.287, 5.069, 5.137]}, "PBEsol": {"a_b_c_A": [5.262, 5.045, 5.108]}, "LDA": {"a_b_c_A": [5.222, 5.009, 5.065]}, "gap_eV": {"r²SCAN+rVV10": 3.5, "r²SCAN": 3.49, "PBEsol": 3.12, "LDA": 3.12, "HSE06": 4.75}, "last_filled_and_first_empty_levels'_shifts_from_the_polar_phase_eV": {"HSE06": [-0.04, 0.04]}, "lowest_sites_found": [{"what": "anion vacancy", "bonded_sites": ["La", "Zr", "Zr"], "nearest_dopant_A": 2.0}]}, "tetragonal (P4₂/nmc)": {"search": "PET-MAD relaxed 91 starts, of which 89 kept this phase, and r²SCAN+rVV10 refined 18.", "r²SCAN+rVV10": {"a_b_c_A": [5.127, 5.202, 5.121], "volume_per_cation_site_A3": 34.15, "by_element": {"La": {"coordination": 7.8, "bond_A": 2.43, "bader_charge_e": 2.15}, "Zr": {"coordination": 6.6, "bond_A": 2.152, "bader_charge_e": 2.69}, "Ti": {"coordination": 4.2, "bond_A": 1.88, "bader_charge_e": 2.31}, "O": {"coordination": 3.3, "bond_A": 2.149, "bader_charge_e": -1.34}}, "rms_shift_from_the_pure_phase_A": 0.22, "share_of_Hf_and_Zr_with_eight_bonds_of_those_that_vacancies_allow": 0.83}, "r²SCAN": {"a_b_c_A": [5.138, 5.227, 5.131]}, "PBEsol": {"a_b_c_A": [5.113, 5.182, 5.108]}, "LDA": {"a_b_c_A": [5.073, 5.123, 5.072]}, "gap_eV": {"r²SCAN+rVV10": 4.04, "r²SCAN": 4.04, "PBEsol": 3.61, "LDA": 3.61, "HSE06": 5.3}, "last_filled_and_first_empty_levels'_shifts_from_the_polar_phase_eV": {"HSE06": [-0.1, 0.54]}, "lowest_sites_found": [{"what": "anion vacancy", "bonded_sites": ["Zr", "Zr", "Zr", "Zr"], "nearest_dopant_A": 4.3}]}, "non-polar orthorhombic (Pbcn)": {"search": "PET-MAD relaxed 147 starts, of which 0 kept this phase, and r²SCAN+rVV10 refined 2.", "not_found": "In r²SCAN+rVV10 it relaxed to a structure nearer to the tetragonal phase. It ended 0.24 Å rms from the pure tetragonal phase, with 1 atom over 0.7 Å from its sites, and 12% of the way to the polar phase. That end lies at -8.0 meV per formula unit from the polar phase."}}, "r²SCAN+rVV10_structure_of_the_polar_phase": {"cell_A": [[10.581, 0.0, 0.0], [0.0, 10.165, 0.0], [0.0, 0.0, 10.238]], "fractional_positions": {"La": "0.0092 0.0004 0.0073; 0.4997 0.4923 0.4958", "Zr": "0.0112 0.0054 0.5017; 0.9873 0.2484 0.2532; 0.9861 0.2427 0.7539; 0.0198 0.5110 0.0022; 0.0183 0.5126 0.4983; 0.9871 0.7404 0.2531; 0.9827 0.7383 0.7455; 0.2399 0.0123 0.2594; 0.2360 0.0038 0.7519; 0.2626 0.2425 0.9991; 0.2445 0.2405 0.5133; 0.2361 0.5130 0.7482; 0.2710 0.7383 0.0003; 0.2635 0.7460 0.4975; 0.5173 0.0039 0.9972; 0.5159 0.0135 0.5012; 0.4921 0.2365 0.2323; 0.4858 0.2374 0.7563; 0.5163 0.5111 0.9985; 0.4847 0.7452 0.2458; 0.4871 0.7436 0.7467; 0.7370 0.0106 0.2499; 0.7359 0.0095 0.7485; 0.7687 0.2487 0.0019; 0.7712 0.2436 0.5029; 0.7364 0.5142 0.2488; 0.7348 0.5088 0.7487; 0.7669 0.7373 0.9944; 0.7610 0.7421 0.4979", "Ti": "0.2342 0.5060 0.2483", "O": "0.1443 0.1543 0.1398; 0.1101 0.1451 0.3830; 0.1292 0.1388 0.6311; 0.1274 0.1549 0.8735; 0.0755 0.4173 0.1867; 0.2060 0.4148 0.4201; 0.0817 0.4000 0.6662; 0.1874 0.4115 0.9262; 0.1434 0.6417 0.1287; 0.1140 0.6453 0.3777; 0.1341 0.6433 0.6242; 0.1176 0.6407 0.8734; 0.0808 0.9077 0.2092; 0.1901 0.9221 0.4427; 0.0662 0.9066 0.6806; 0.1948 0.8990 0.9193; 0.3861 0.1103 0.1243; 0.3667 0.1520 0.3784; 0.3807 0.1114 0.6247; 0.3672 0.1050 0.8768; 0.3219 0.3627 0.1874; 0.3339 0.3549 0.6587; 0.4338 0.3383 0.9354; 0.3913 0.6125 0.1207; 0.3522 0.6203 0.3596; 0.3761 0.6195 0.6264; 0.3707 0.6043 0.8724; 0.3232 0.8526 0.1697; 0.4281 0.8573 0.4173; 0.3234 0.8474 0.6736; 0.4405 0.8381 0.9251; 0.6345 0.1469 0.1221; 0.6103 0.1499 0.3729; 0.6357 0.1472 0.6241; 0.6140 0.1410 0.8755; 0.5656 0.4131 0.1878; 0.6914 0.4032 0.4229; 0.5750 0.4018 0.6979; 0.6853 0.4129 0.9368; 0.6370 0.6439 0.1224; 0.6188 0.6550 0.3698; 0.6340 0.6438 0.6258; 0.6186 0.6446 0.8734; 0.5731 0.9121 0.1760; 0.6836 0.9154 0.4294; 0.5677 0.9129 0.6747; 0.6868 0.9100 0.9264; 0.8756 0.1230 0.1382; 0.8644 0.1092 0.3804; 0.8865 0.1066 0.6282; 0.8569 0.1200 0.8701; 0.8248 0.3549 0.1766; 0.9425 0.3430 0.4309; 0.8256 0.3449 0.6779; 0.9414 0.3406 0.9339; 0.8884 0.6133 0.1232; 0.8661 0.6078 0.3737; 0.8848 0.6049 0.6204; 0.8679 0.5933 0.8733; 0.8284 0.8532 0.1686; 0.9316 0.8396 0.4298; 0.8156 0.8416 0.6747; 0.9269 0.8207 0.9156"}}, "run_times": ["one phase's search with PET-MAD, and its r²SCAN+rVV10 relaxations in our DFT code, 20 runs (95 atoms): 496 to 3,385 s each on 8 vCPUs (AMD EPYC, Intel Xeon).", "tighter r²SCAN+rVV10 relaxations of the phases in our DFT code, 12 runs (95 atoms): 58 to 228 s each on 8 vCPUs (AMD EPYC, Intel Xeon).", "r²SCAN+rVV10 single points in our DFT code, with a search for lower electronic states and Bader charges (95 atoms): 1,606 s on 8 vCPUs (AMD EPYC).", "the phases, bands and saddle relaxed again in r²SCAN, in our DFT code, with steps from PET-MAD (95 atoms): 1,991 s on 8 vCPUs (AMD EPYC).", "tighter r²SCAN relaxations of the phases in our DFT code (95 atoms): 234 s on 8 vCPUs (AMD EPYC).", "r²SCAN single points in our DFT code, with a search for lower electronic states (95 atoms): 1,009 s on 8 vCPUs (Intel Xeon).", "the phases, bands and saddle relaxed again in PBEsol, in our DFT code, with steps from PET-MAD (95 atoms): 2,172 s on 8 vCPUs (Intel Xeon).", "tighter PBEsol relaxations of the phases in our DFT code (95 atoms): 228 s on 8 vCPUs (AMD EPYC).", "PBEsol single points in our DFT code, with a search for lower electronic states (95 atoms): 424 s on 8 vCPUs (Intel Xeon).", "the phases, bands and saddle relaxed again in LDA, in our DFT code, with steps from PET-MAD (95 atoms): 1,560 s on 8 vCPUs (Intel Xeon).", "tighter LDA relaxations of the phases in our DFT code (95 atoms): 219 s on 8 vCPUs (Intel Xeon).", "LDA single points in our DFT code, with a search for lower electronic states (95 atoms): 190 s on 8 vCPUs (AMD EPYC).", "HSE06 single points in our DFT code, with a search for lower electronic states (95 atoms): 59 s on one H100.", "r²SCAN+rVV10 single points in our DFT code, with a search for lower electronic states, 2 runs (95 atoms): 138 to 397 s each on 8 vCPUs (AMD EPYC)."]}